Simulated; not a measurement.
{"series": "The residual resistivity of carbides with vacancies on sites of the other element, about 6 for each 100 of all the crystal's sites", "what_changes": "the host", "about": "These values are gathered from the members' own records, and the series may have further members that aren't given here. A pair of members is compared in the methods that have both. The methods disagree on it if two put it in opposite orders, each by more than any stated margin, and it's otherwise too close to tell if one is within that margin. Signs are counted likewise. A percentage is null where the mean size is within the margin. Agreement between methods doesn't show that they're right.", "quantities": [{"quantity": "the residual resistivity, in µΩ·cm", "methods_and_checks": ["The Kubo–Greenwood formula on plane-wave DFT in VASP, with our own extrapolation from an added scattering rate η to none, in three random supercells of about 200 sites, with their atoms at rest after relaxations by a learned potential and then PBEsol. The cells' scatter leaves a value unsure by several per cent or more, in all the methods alike, so close members' order is unsure. We didn't calculate whether a crystal would hold so much disorder. We compared about 680 of our results with about 3 defects for each 100 sites, in PBEsol, with the dilute limit by another method and program, which they needn't match exactly. In hosts with ample carriers, about 530 defects with no spin gave a median of 0.99 times that limit, with four fifths between 0.78 and 1.22 times, and all between 0.3 and 2.5. Another 70 weak scatterers, whose limit is under 5 µΩ·cm, gave 0.8 to 2.3 times, and 34 that were run with spin 0.2 to 1.9. In semimetals and other hosts with few carriers, 46 gave 0.1 to 3.3 times. That leaves out the cases that we call unresolved and ten whose guests lay in another place, and no larger amount was compared. The functionals share these errors, so their spread is no bound on them. This method narrowly passed its lab check on crystals. r²SCAN (or PBEsol, for three with moments) was off by a factor of 1.32 on average, where our limit for passing is 1.35, against the measured residual resistivities of 21 crystals with 2 to 26% of vacancies or solutes. It gave 0.6 to 1.3 times the measured value, but 3.5 times for one nitride whose perfect crystal is unstable. It put in the right order all ten pairs that differ only in amount, and whose measured values differ by over 20%. None had interstitials or exchanged atoms, and none was of NiAl, TiN, Ru, Mo, Rh or Ir."], "members": [{"member": "TaC (rock salt), with 5.8 for each 100 of all its sites, which is 12% of its Ta sites", "note": "Up to 2 of a cell's light atoms ended within 1.6 Å of another, and so are bonded to each other.", "r²SCAN": 74.3, "PBEsol": 74.3, "LDA": 75.2}, {"member": "TiC (rock salt), with 5.8 for each 100 of all its sites, which is 12% of its Ti sites", "note": "In the relaxation up to 7 of a cell's atoms on sites moved by over 0.6 Å, so many of its defects may have changed their form, and the name says only how they began. Up to 12 of a cell's light atoms ended within 1.6 Å of another, and so are bonded to each other.", "r²SCAN": 144.0, "PBEsol": 147.0, "LDA": 149.0}, {"member": "WC (WC type), with 5.9 for each 100 of all its sites, which is 12% of its W sites", "note": "Up to 2 of a cell's light atoms ended within 1.6 Å of another, and so are bonded to each other.", "r²SCAN": 280.0, "PBEsol": 266.0, "LDA": 262.0}], "agreement": {"margin": 2.0, "all methods": {"on_each_member's_sign": {"agree": 3, "disagree": 0}, "on_each_pair's_order": {"agree": 3, "disagree": 0}}, "PBEsol against r²SCAN": {"on_each_member's_sign": {"agree": 3, "disagree": 0}, "on_each_pair's_order": {"agree": 3, "disagree": 0}, "mean_difference": -3.67, "mean_absolute_difference_as_percent_of_the_mean_size": 3.4, "mean_absolute_difference_in_changes_between_members_as_percent_of_their_mean_size": 8.3}, "LDA against r²SCAN": {"on_each_member's_sign": {"agree": 3, "disagree": 0}, "on_each_pair's_order": {"agree": 3, "disagree": 0}, "mean_difference": -4.03, "mean_absolute_difference_as_percent_of_the_mean_size": 4.8, "mean_absolute_difference_in_changes_between_members_as_percent_of_their_mean_size": 11.2}}}]}